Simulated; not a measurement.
{"formula": "C8H12O4", "space_group": "P-1", "property": "band gap", "method": {"name": "HSE06, without phonons or spin–orbit coupling, but for the values that name the coupling", "program": "dft", "known_error": "In our tests on crystals of molecules or rare-gas atoms, HSE06's gap was 2 to 4.6 eV narrower than our G₀W₀'s and 3.8 narrower than one measured band gap, though 0.3 above one edge of absorption."}, "notes": ["HSE06's band edges were sought on its k-mesh, at points where the ground state's bands lie at or near their edges, and where its own levels pointed to a narrower gap. So a place that symmetry doesn't fix is usually taken from those bands, and is only rough.", "Coordinates of k are in the reciprocal axes of the conventional cell."], "caution": "The crystal's structure or ground state is in some doubt; see the notes after the results.", "values": {"band_gap_eV": 5.0, "gap_type": "indirect", "valence_top_at": "near k = (0.22, 0.19, 0.33)", "conduction_bottom_at": "near k = (0.33, −0.02, 0.06)", "least_direct_gap_eV": 5.05, "least_direct_gap_at": "zone-boundary point k = (0.5, 0, 0)", "band_gap_with_spin_orbit_eV": 5.0}, "structure": {"cell": {"a": 5.651, "b": 5.908, "c": 6.175, "alpha": 92.59, "beta": 111.23, "gamma": 100.25}, "sites": [["C", "2i", 0.0915, 0.2331, 0.4637], ["C", "2i", 0.1654, 0.2293, 0.8833], ["C", "2i", 0.1913, 0.8759, 0.654], ["C", "2i", 0.2453, 0.1421, 0.6877], ["H", "2i", 0.041, 0.8312, 0.1538], ["H", "2i", 0.2088, 0.4182, 0.9104], ["H", "2i", 0.2701, 0.8109, 0.8227], ["H", "2i", 0.2766, 0.165, 0.0438], ["H", "2i", 0.2903, 0.8237, 0.5426], ["H", "2i", 0.4615, 0.6336, 0.322], ["O", "2i", 0.1973, 0.3938, 0.3921], ["O", "2i", 0.4855, 0.7766, 0.253]], "relaxed_in": "r²SCAN+rVV10", "starting_structure": "a measured one from the Crystallography Open Database"}, "ground_state": {"method": "r²SCAN+rVV10", "program": "dft", "energy_above_hull_meV_per_atom": 175, "band_gap_eV": 3.65, "magnetic_order": "none"}, "notes_on_the_results": {"notes": ["Spin–orbit coupling doesn't change the gap in r²SCAN on this structure, and so is taken not to change HSE06's.", "The remaining notes are on the crystal's structure and ground state.", "Its volume ends 8% smaller than in the measured structure from which it began. The calculation leaves out thermal and zero-point expansion.", "Another structure of this formula, in space group P2_1/c, made of separate C₄H₆O₂ molecules, lies 16 meV per atom below the crystal."]}, "run_times": {"this_property": ["HSE06 single point with band energies (24 atoms, 36 k-points, bands at 9 k-points): 27 s on 16 vCPUs (Intel Xeon).", "r²SCAN single point (24 atoms, 60 k-points): 12 s on 4 vCPUs (Intel Xeon).", "r²SCAN single point (24 atoms, 240 k-points): 12 s on 16 vCPUs (Intel Xeon).", "r²SCAN single point with band energies, 3 runs (24 atoms, 60 k-points): from 8 s (bands at 91 k-points) to 11 s (bands at 180 k-points) on 16 vCPUs (Intel Xeon), summing to 27 s.", "r²SCAN+SOC single point with band energies (24 atoms, 60 k-points, with a search for the band edges over many further k-points): 17 s on 16 vCPUs (AMD EPYC).", "Together these used 23 vCPU-minutes.", "Of these, the runs added for a study of the band edges with spin–orbit coupling (methods run: r²SCAN, r²SCAN+SOC) used 16 vCPU-minutes.", "A calculation may also rest on runs that weren't added for it."]}}